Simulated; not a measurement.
{"property": "binding of a point defect to a dislocation", "host": "ZnS", "host_structure": "zinc-blende", "dislocation": "perfect screw dislocation", "burgers_vector": "1/2⟨110⟩, 3.81 Å long", "line": "⟨110⟩", "form": "shuffle set, in the middle of a six-membered ring (rings as seen along the line)", "defect": "In in place of Zn", "series": ["Substitutes for Zn, and its vacancy, at the perfect screw dislocation (shuffle set) in ZnS, by defect", "In in place of Zn at the dislocations of ZnS, by dislocation"], "definition": "The defect's energy in the perfect crystal less that at its best place found at the core, each over the same cell without it, so that a positive value means attraction. The defect is defined by the atoms added and removed, and may take any shape. The main value has the Fermi level at the middle of each method's own gap, and on each side the charge that HSE06 makes stable there, among those found. The cores' own bands keep their filling.", "cell": "A periodic cell of 576 atoms, 15.2 Å long along the line, has two straight dislocations of opposite sign. Each lies 19 Å from the nearest other, and the cell was strained to cancel its mean stress, except along the line. They were begun undissociated, and the cell is too small for widely split partials. One dislocation takes the defect.", "method": "Plane-wave PAW DFT in our DFT code, at 0 K, with no vibrations or spin–orbit coupling. Every run has a cutoff of 330 eV (the middle of its fade, and below the program's default for many elements) and Gaussian smearing of 0.01 eV. r²SCAN relaxed the structures, at its own lattice. The values in HSE06 and a dielectric-dependent r²SCAN hybrid (18.4% exact exchange, which is 1/ε∞ in r²SCAN) are single points on those. Each supercell's energy follows our DFT code's search for lower electronic states, magnetic ones included. The reference is a perfect supercell of 576 atoms with the same length along the line. Forces are under 0.02 eV/Å, at the k-point (¼, ¼, ¼). Charged cells have Kumagai and Oba's correction, with r²SCAN's static permittivity (a mean of 8.5), and the two cells are aligned by the potential at the atoms farthest from the cores. A charge counts only where our own test finds its carriers bound to the defect, and not spread through the cell or along a core. A carrier that only a hybrid's own relaxation would trap is missed.", "search": "At the core the learned potential PET-MAD made 58 relaxations, from unlike sites and from random leaps. At each charge of the main search another learned potential relaxed 35 starts. DFT relaxed 32 structures: the lowest of those and some sites picked for their strain or bonding, and at other charges its own lowest and some with a bond opened. The perfect crystal was searched likewise, with 8 in DFT.", "known_errors": "This kind of calculation missed its small check against measurements. In Si, r²SCAN binds neutral O 44% and neutral B 90% more strongly than measured, and neutral Au 53% more weakly, though measurements average over sites. A weaker check of sites, mostly against images of nitride alloys, passed with 9 of 10: in eight cases in GaN, AlN and diamond (four from one experiment) r²SCAN puts the solute on the observed side of the core, as its size alone would, and in GaN it picks the dislocation that gathers more Al, but not the one that gathers more Mg. Binding energies in other hosts, and the charge levels, are unchecked. In 15 repeats, a cell with 1.8 times the atoms changed r²SCAN's binding by 0.025 eV (3%) on average, and by up to 0.08 eV (20%) for a charged dopant in GaAs. In 5, a longer line changed it by 0.016 eV (1%) on average. In 29 random cases, two searches from different seeds, one twice as wide and neither with exchanges of atoms, gave main values within 0.05 eV in 25. For a vacancy and an interstitial in SiC they differed by 0.6 and 0.7 eV (19 and 66%). In 6 cases the energy at some charge differed by over 0.1 eV, so the other charges and the levels are less sure. On 67 bindings in 14 semiconductors, r²SCAN in VASP differed by 0.024 eV (2%) on average, and at most by 0.18 eV (43%), for Cu in InP. That leaves out five in which VASP ended in another spin state, and those in which it gave no value. In 58 tests of r²SCAN, PBEsol and RPBE on small cells, these settings gave forces within 0.5% of those at 600 eV with the default cores.", "charge": {"at_the_core": 1, "in_the_perfect_crystal": 1}, "binding_energy_eV": {"r²SCAN": 0.25, "HSE06": 0.2, "dielectric-dependent r²SCAN hybrid": 0.23}, "agreement": "All find attraction. They span 0.05 eV, or 22% of their mean size.", "by_charge": {"+1": {"r²SCAN at the core": "4 S at 2.50–2.51 Å, 0.0 μB", "r²SCAN in the perfect crystal": "4 S at 2.46 Å, 0.0 μB", "binding_eV": {"r²SCAN": 0.25, "HSE06": 0.2}}, "0": {"r²SCAN at the core": "4 S + 1 Zn at 2.43–3.00 Å, 1.0 μB", "r²SCAN in the perfect crystal": "4 S at 2.60–2.61 Å, 1.0 μB", "binding_eV": {"r²SCAN": 0.95}}, "−1": {"r²SCAN at the core": "3 S + 1 Zn at 2.43–2.66 Å, 0.0 μB", "r²SCAN in the perfect crystal": "4 S + 3 Zn at 2.72–3.19 Å, 0.0 μB", "binding_eV": {"r²SCAN": 2.05, "HSE06": 1.86}}, "−2": {"r²SCAN at the core": "2 Zn + 4 S at 2.69–2.96 Å, 1.0 μB, but not stable while the clean core is neutral, so the core itself may hold these carriers", "r²SCAN in the perfect crystal": "not calculated"}, "−3": {"r²SCAN at the core": "2 Zn + 3 S at 2.53–3.16 Å, 0.0 μB, but not stable while the clean core is neutral, so the core itself may hold these carriers", "r²SCAN in the perfect crystal": "leaves electrons in a band"}}, "charge_levels": {"about": "Transitions between the charges that count, in eV above the perfect crystal's valence edge, so with no shallow, hydrogen-like ones. HSE06 has only the charges that r²SCAN makes stable, or nearly so, in or near its gap, at the core or in the crystal. The core's are given only within the window in which the clean core stays neutral, as judged by the clean array's bands and by opening a bond to trap two carriers. Here it's narrowed by a deeper trap, which separate runs found by relaxing a guest's charged form without the guest.", "r²SCAN": {"crystal's_gap": 2.71, "in_the_perfect_crystal": {"+1/0": 2.61}, "window": [0.12, 2.52], "at_the_core": {"+1/−1": 1.76}, "binding_eV_with_the_Fermi_level_at_the_window's_ends": [0.25, 1.77]}, "HSE06": {"crystal's_gap": 3.38, "in_the_perfect_crystal": {"+1/0": 3.18, "0/−1": 3.19}, "window": [0.43, 3.19], "at_the_core": {"+1/−1": 2.36}, "binding_eV_with_the_Fermi_level_at_the_window's_ends": [0.2, 1.86]}}, "by_place": {"about": "r²SCAN's binding at each unlike place that it relaxed, with the charge +1 there and in the perfect crystal.", "columns": ["x from the core's middle (Å)", "y", "the clean site's volume (% over the crystal's)", "nearest atoms", "binding (eV)"], "rows": [[1.4, -0.9, 0.8, "4 S at 2.50–2.51 Å", 0.25], [0.1, 2.2, 0.8, "4 S at 2.43–2.56 Å", 0.14], [-1.9, -0.7, 0.5, "4 S at 2.44–2.56 Å", 0.14], [3.4, 2.1, 0.7, "4 S at 2.45–2.50 Å", 0.1], [-3.2, 2.3, -2.5, "4 S at 2.46–2.47 Å", 0.06], [-4.1, -4.0, 0.9, "4 S at 2.45–2.48 Å", 0.02], [10.3, -7.1, 0.0, "4 S at 2.46–2.47 Å", 0.0, "between the dislocations"]]}, "structures_in_r²SCAN": {"about": "Of the main states. Atoms are given in Å from the guest, with z along the line, and at the core y normal to {111}. The crystal's nearest neighbours are 2.33 Å apart. A Löwdin charge depends on its basis, and suits only a comparison of the two places.", "clean_core": {"period_ang": 3.81, "in_7.62_ang_of_line": {"rings_of_3_4_5_or_7_atoms": {}, "atoms_without_their_four_usual_neighbours": {}}, "shortest_and_longest_bonds_ang": {"Zn–S": [2.28, 2.53]}, "least_and_greatest_bond_angle_deg": [91, 132]}, "at_the_core": {"ang_from_the_core's_middle": 1.7, "clean_site's_Voronoi_volume_percent_over_the_crystal's": 0.8, "clean_site's_neighbours": {"S": 4}, "electron's_potential_energy_at_the_clean_site_over_the_far_atoms'_eV": -0.13, "nearest_atoms": "4 S at 2.50–2.51 Å", "ang_off_its_site": 0.01, "host_atoms_that_moved_over_0.3_bonds": 0, "Lowdin_charge_e": 0.5, "moment_added_to_the_cell_muB": 0.0, "charge_correction_eV": 0.09, "atoms": ["In 0.00 0.00 0.00", "S 1.22 -0.88 2.00", "S -2.18 -0.76 -0.96", "S 1.23 -0.86 -2.00", "S -0.08 2.29 1.01", "Zn -3.39 0.12 0.79", "Zn -1.31 3.14 -0.74", "S -0.12 2.20 -2.79", "S -2.10 -0.69 2.84", "Zn 3.41 -0.02 -1.69", "Zn 2.13 3.08 0.78", "Zn 1.20 -3.22 1.68", "Zn -2.14 -3.11 -0.70", "Zn -0.03 0.01 -3.87", "Zn -0.03 0.01 3.88", "Zn 3.40 -0.01 2.16", "Zn 1.19 -3.21 -2.16", "S 3.22 2.27 -1.18", "S -1.02 -3.86 1.25", "S -3.45 2.38 0.00"]}, "in_the_perfect_crystal": {"nearest_atoms": "4 S at 2.46 Å", "ang_off_its_site": 0.0, "host_atoms_that_moved_over_0.3_bonds": 0, "Lowdin_charge_e": 0.51, "moment_added_to_the_cell_muB": 0.0, "charge_correction_eV": 0.09, "atoms": ["In 0.00 0.00 0.00", "S 0.00 2.46 0.00", "S -2.32 -0.82 0.00", "S 1.16 -0.82 2.01", "S 1.16 -0.82 -2.01", "Zn -0.02 0.02 -3.88", "Zn -0.02 0.02 3.88", "Zn -1.14 3.16 -1.97", "Zn -3.36 0.02 -1.97", "Zn -3.36 0.02 1.97", "Zn -1.14 3.16 1.97", "Zn 3.39 0.02 1.92", "Zn 3.39 0.02 -1.92", "Zn 1.11 -3.20 1.92", "Zn -2.22 -3.20 0.00", "Zn 2.27 3.16 0.00", "Zn 1.11 -3.20 -1.92"]}}, "run_times": ["r²SCAN relaxation of the host alone in the dipole's cell, with a search for lower electronic states, in our DFT code (576 atoms): 40 s on one H100.", "a search of a defect's sites and shapes, with the learned potential PET-MAD, 2 runs (576 atoms): 214 to 311 s each on 16 vCPUs (AMD EPYC 9755).", "r²SCAN relaxation of the defect in the dipole's cell, with a search for lower electronic states, in our DFT code, 32 runs (576 atoms): 38 to 128 s each on one H100.", "relaxations with a learned potential, and not DFT, 9 runs (576 atoms): 7 to 16 s each on one shared H100.", "r²SCAN relaxation of the host after the guest has left, in the dipole's cell, with a search for lower electronic states, in our DFT code, 6 runs (576 atoms): 44 to 64 s each on one H100.", "HSE06 single point of the defect in the dipole's cell, with a search for lower electronic states, in our DFT code, 4 runs (576 atoms): 92 to 94 s each on one H100.", "HSE06 single point of the host alone in the dipole's cell, with a search for lower electronic states, in our DFT code (576 atoms): 89 s on one H100.", "r²SCAN relaxation of carriers that the clean core traps, in the dipole's cell, with a search for lower electronic states, in our DFT code, 2 runs (576 atoms): 45 to 57 s each on one H100.", "dielectric-dependent r²SCAN hybrid single point of the defect in the dipole's cell, with a search for lower electronic states, in our DFT code (576 atoms): 128 s on one H100.", "dielectric-dependent r²SCAN hybrid single point of the host alone in the dipole's cell, with a search for lower electronic states, in our DFT code (576 atoms): 123 s on one H100.", "r²SCAN relaxation of the host alone in the perfect supercell, with a search for lower electronic states, in our DFT code (576 atoms): 36 s on one H100.", "r²SCAN relaxation of the defect in the perfect supercell, with a search for lower electronic states, in our DFT code, 8 runs (576 atoms): 40 to 77 s each on one H100.", "HSE06 single point of the defect in the perfect supercell, with a search for lower electronic states, in our DFT code, 3 runs (576 atoms): 90 to 94 s each on one H100.", "HSE06 single point of the host alone in the perfect supercell, with a search for lower electronic states, in our DFT code (576 atoms): 92 s on one H100.", "dielectric-dependent r²SCAN hybrid single point of the defect in the perfect supercell, with a search for lower electronic states, in our DFT code (576 atoms): 127 s on one H100.", "dielectric-dependent r²SCAN hybrid single point of the host alone in the perfect supercell, with a search for lower electronic states, in our DFT code (576 atoms): 130 s on one H100."]}